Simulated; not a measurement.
{"formula": "Mg14AlSb", "space_group": "Amm2", "property": "Mössbauer parameters", "of": {"nucleus": "121Sb"}, "method": {"name": "r²SCAN", "program": "dft", "known_error": "In our tests its isomer shifts missed 16 measured ones by 0.5 mm/s on average, and its quadrupole couplings missed 83 measured ones of various elements, three of them Sb's, by 10% in the median."}, "notes": ["The parameters are for atoms at rest. Velocities are for the γ ray of 37.13 keV. The coupling is eQVzz, for the ground level's tabulated quadrupole moment Q of −543 mb (Stone, IAEA, INDC(NDS)-0833, 2021).", "The isomer shift is against InSb, from the density at the nucleus by a straight line that is fitted to the measured shifts of 16 sites. In our tests that line put InSb itself at +0.47 mm/s, and not at zero. How well it ranks similar crystals hasn't been tested.", "Spin–orbit coupling is left out, which can move the gradients at and beside Sb. In our tests it moved some heavy elements' by next to nothing, and Bi's in Bi₂Se₃ by over half."], "caution": "The crystal's structure or ground state is in some doubt; see the notes after the results.", "values": {"sites": {"Sb": {"isomer_shift_mm_per_s": -1.14, "quadrupole_coupling_mm_per_s": 2.08, "Vzz_1e21_V_per_m2": -4.75, "asymmetry": 0.54, "Vzz_axis": "along c"}}}, "structure": {"cell": {"a": 10.279, "b": 6.345, "c": 10.91}, "sites": [["Mg", "2a", 0, 0, 0], ["Mg", "2a", 0, 0, 0.4997], ["Mg", "4c", 0.2478, 0, 0.6689], ["Mg", "4c", 0.2528, 0, 0.1671], ["Mg", "4d", 0, 0.2497, 0.2513], ["Mg", "4e", 0.5, 0.2502, 0.7504], ["Mg", "8f", 0.2543, 0.2463, 0.9181], ["Al", "2b", 0.5, 0, 0.0042], ["Sb", "2b", 0.5, 0, 0.5037]], "relaxed_in": "r²SCAN", "starting_structure": "a calculated one from the Alexandria database"}, "ground_state": {"method": "r²SCAN", "program": "dft", "energy_above_hull_meV_per_atom": 72, "magnetic_order": "none"}, "notes_on_the_results": {"notes": ["By Löwdin's projections, Sb's valence shell holds 1.85 s and 4.41 p electrons, of which the p orbital along the axis of Vzz holds 1.57 electrons, and the two across it 1.42 each on average. These counts move charge from anions to cations, so they compare only between sites with like neighbours, and to about 0.03 electron. In our tests an imbalance of under 0.2 electron followed the gradient poorly. In a few test crystals an s electron was worth about −19 mm/s of shift, and a p electron +1.", "The remaining notes are on the crystal's structure and ground state.", "Another structure of this formula, one from the Materials Project in space group P-6m2, lies 14 meV per atom below the crystal."]}, "run_times": {"this_property": ["r²SCAN single point with electric field gradients, 2 runs (16 atoms): 15 s (256 k-points) and 21 s (600 k-points) on 16 vCPUs (AMD EPYC).", "r²SCAN single point (16 atoms, 576 k-points): 54 s on 16 vCPUs (Intel Xeon).", "Together these used 24 vCPU-minutes."]}}